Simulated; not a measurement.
{"formula": "TiSn2Se6", "space_group": "C2/m", "property": "refractive index and optical absorption", "method": {"name": "r²SCAN+rVV10 by independent particles, moved to HSE06's gap, without excitons, local fields, phonons or spin–orbit coupling", "program": "dft", "known_error": "In our tests on 54 crystals with direct gaps over 1.2 eV, it missed the refractive index measured below the gap by 3% on average, while Abbe numbers were about a quarter too high, and absorption near the edge was often only half the measured."}, "notes": ["Local fields would lower the index and the absorption most for light polarised perpendicular to its layers. In our tests on four layered semiconductors, that index less the one within the layers was 0.2 to 0.6 too high, so a large birefringence may be half the real one, and a small one many times too small or of the wrong sign."], "caution": "Some of these results are doubtful; see the notes after them.", "values": {"refractive_index_at_long_wavelengths": 3.37, "electronic_permittivity": 11.4, "refractive_index_at_589_nm": 3.09, "refractive_index_at_589_nm_by_polarisation": {"along b": 3.0, "at 12° from c": 2.91, "at 26° from a": 3.36}, "birefringence_at_long_wavelengths": 0.682, "birefringence_at_589_nm": 0.456, "abbe_number": null, "onset_of_direct_absorption_at_1_per_μm_eV": 1.22, "onset_above_band_gap_eV": 0.66, "onset_of_direct_absorption_at_10_per_μm_eV": 1.33, "direct_absorption_at_589_nm_per_μm": 24, "efficiency_of_an_ideal_solar_cell_0.5_μm_thick_by_direct_absorption_percent": 10.9}, "structure": {"cell": {"a": 16.615, "b": 3.737, "c": 7.603, "beta": 103.9}, "sites": [["Ti", "2a", 0, 0, 0], ["Sn", "4i", 0.3343, 0, 0.6704], ["Se", "4i", 0.1618, 0, 0.0748], ["Se", "4i", 0.1647, 0, 0.5826], ["Se", "4i", 0.4969, 0, 0.2339]], "relaxed_in": "r²SCAN+rVV10", "starting_structure": "a calculated one from the Alexandria database"}, "ground_state": {"method": "r²SCAN+rVV10", "program": "dft", "energy_above_hull_meV_per_atom": 53, "magnetic_order": "none"}, "notes_on_the_results": {"notes": ["Every transition is moved up by 0.49 eV, which makes the least direct gap 1.10 eV, as in HSE06. The band gap in HSE06 is 0.57 eV, and without phonons nothing is absorbed between the two.", "The transition across r²SCAN+rVV10's least direct gap, at Γ, is weak: its Kane energy 2|p|²/m is 0.61 eV, as a mean over polarisations. The first transition at that point whose mean Kane energy is 1 eV or more lies 0.17 eV higher.", "Some polarisation reaches 1 per μm at 1.12 eV, and at 1.28 eV all of them do, a spread of 0.16 eV. The first polarisation lies at 17° from c and the last perpendicular to the bc plane, 72° apart.", "Up to 8 eV, the mean ε₂, smoothed, has peaks of 8.0 at 1.9 eV, 9.9 at 4.0 eV and 12 at 5.8 eV.", "Light of 589 nm lies above the direct gap, so the index there is the real part of a complex one, which we haven't tested and which can change fast with the wavelength. The mean index doesn't rise from 656 nm to 486, where it is 3.44 and 2.97, so it has no Abbe number.", "Sunlight (AM1.5G) offers 63.9 mA/cm² above the band gap of 0.57 eV, of which a film 500 nm thick on a mirror, with no reflection at its front, absorbs 40.8 by direct transitions. With only the radiative loss of a perfect absorber with that gap, a film's efficiency would be 10.9%. With so indirect a gap a real film also absorbs with a phonon's help, as silicon does, and could be far more efficient.", "Spin–orbit coupling, which is left out, narrows the least direct gap by 0.13 eV, and may move the onsets by as much.", "The onsets share the error of HSE06's gap. In our tests on 27 semiconductors to which it gave under 1 eV, HSE06 missed the measured gap by 0.2 eV on average.", "The remaining notes are on the crystal's structure and ground state.", "In r²SCAN+rVV10, a gap as narrow as this crystal's is often half the real one, or less."]}, "run_times": {"this_property": ["HSE06 single point with band energies (9 atoms, 80 k-points, bands at 5 k-points): 44 s on 16 vCPUs (AMD EPYC).", "HSE06 single point (9 atoms, 80 k-points): 2.1 min on 16 vCPUs (AMD EPYC).", "r²SCAN+rVV10 single point with independent-particle optics, 2 runs (9 atoms, 160 k-points): 36 s (1 k-point for the optics, 20 empty bands) and 13 min (47 empty bands) on 4 vCPUs (AMD EPYC).", "Together these used 1.7 vCPU-hours."]}}